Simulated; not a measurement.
{"material": "ZrO2 with Ba on 6.25% of the cation sites and W on 6.25% of the cation sites, stress-free", "series": ["Fluorite oxides with 2 Ba on cation sites and 2 W on cation sites, in a cell of 32 formula units, stress-free: the host changes", "ZrO2 with 2 X on cation sites and 2 W on cation sites, in a cell of 32 formula units, stress-free: the element X changes", "ZrO2 with n Ba on cation sites and n W on cation sites, in a cell of 32 formula units, stress-free: the number n changes"], "method": "Plane-wave PAW DFT in our DFT code, with static nuclei, in a neutral periodic cell of 32 formula units, Zr28Ba2W2O64. Structures were searched with the learned potential PET-MAD, which also proposed the steps, and relaxed on r²SCAN+rVV10's forces at the k-point (¼, ¼, ¼). Values in r²SCAN, PBEsol and LDA are each relaxed again in that functional, on its own lattice, and HSE06's are single points on the r²SCAN+rVV10 structures. Energies, gaps and charges are taken on four k-points that include Γ, after a search for lower electronic states, which also tries spin in the main method, and in the others if the gap is narrow. A gap is between the last filled and the first empty level there, a defect's included. The smooth cutoff is centred at 570 eV, or 510 eV in HSE06. The cell's edges are free and its angles held, but for the monoclinic phase's own. The polar phase's long axis is a, its polar and spacer layers alternate along b, and its polar axis is c. Space groups are those of the pure oxides. Each phase was tested for a plateau by relaxing its atoms further, towards 0.001 eV/Å, and then its cell if they moved, and any fall of over 0.5 meV per formula unit was kept. The cations are in one fixed quasi-random arrangement. Coordinations are Hoppe's effective ones, with their weighted bond lengths. The search for the tetragonal phase leans against forms in which Hf and Zr lose their eighth bond, and of two searches for a sevenfold phase, one that keeps it whole is preferred to one that half collapses. Two cells' levels are lined up by the mean electrostatic potential at their O atoms. There is no vibrational, surface or interface energy.", "known_errors": ["The checks against measurements give mean differences, for r²SCAN+rVV10 unless another method is named. Our marks were set beforehand. A value's is in brackets, and changes between compositions or stresses have to be within 50% of their size, with 80% going the right way.", "The polar phase's lattice constants, against measured ones of HfO2 with Ce, Y or Zr and of ZrO2: 0.6% off on 16 values (mark 1%). This met our marks.", "The HSE06 gap, against a film of Hf0.5Zr0.5O2: 6% too high on 1 value (mark 10%). This met our marks.", "The tetragonal phase's energy over the monoclinic's at 0 K, against the heats of that change in hot HfO2 and ZrO2: 28% too high on 2 values (mark 30%); the change is 98% off. This missed our marks.", "Whether the dopants with which one lab found a high remanent polarisation (Y, La, Sr, Ba, Nd, Sm and Er) favour polar over monoclinic HfO2, at 6.25%, more than those with a low one (Al, Ga, In, Mg, Co and Ni): 42 of 42 pairs go the right way. This met our marks. The order within either group wasn't tested.", "Which way HfO2's phases move with more Y, Sr, Ba, Mg or Ce, against experiment: 5 of 6 go the right way. This met our marks. The wrong one is Mg's.", "Other dopants weren't checked, nor the effects of vacancies or strain.", "VASP's r²SCAN+rVV10 differs by 6% on 23 energies (of 36 meV per formula unit on average).", "In undoped crystals, on 33 energies (of 47 meV per formula unit on average), the differences from the RPA are 6% for r²SCAN+rVV10, 33% for r²SCAN, 13% for PBEsol, 35% for LDA and 50% for HSE06.", "A doped cell's stress-free phases are searched twice, the second time harder. So a lower form may remain.", "Another quasi-random arrangement of the dopants changed 84 energies between phases by 24% on average, and 28 meV per formula unit at most."], "doubts": ["Some of these results are doubtful; see the notes after them."], "energy_over_the_polar_phase_meV_per_formula_unit": {"monoclinic (P2₁/c)": {"r²SCAN+rVV10": -15.2, "r²SCAN": -32.2, "PBEsol": -28.1, "LDA": -11.8, "HSE06": -48.4, "methods_agree_on_the_sign": "yes"}, "antipolar orthorhombic (Pbca)": {"r²SCAN+rVV10": -9.8, "r²SCAN": -0.4, "PBEsol": -8.5, "LDA": -11.9, "HSE06": 4.4, "methods_agree_on_the_sign": "no"}, "tetragonal (P4₂/nmc)": {"r²SCAN+rVV10": -26.9, "r²SCAN": -23.1, "PBEsol": -24.0, "LDA": -30.2, "HSE06": -21.9, "methods_agree_on_the_sign": "yes"}}, "lowest_of_these": {"r²SCAN+rVV10": "tetragonal", "r²SCAN": "monoclinic", "PBEsol": "monoclinic", "LDA": "tetragonal", "HSE06": "monoclinic"}, "r²SCAN+rVV10_over_the_polar_phase_in_two_other_quasi_random_arrangements_searched_once_meV_per_formula_unit": [{"monoclinic": -14.9, "antipolar": -10.7, "tetragonal": -33.8}, {"monoclinic": -11.4, "antipolar": -14.3, "Pbcn": 25.5}], "changes": {"from": "ZrO2, stress-free", "the monoclinic (P2₁/c) phase's energy over the polar phase's, in meV per formula unit": {"r²SCAN+rVV10": 19.0, "r²SCAN": 18.2, "PBEsol": 24.6, "LDA": 27.7, "HSE06": 14.3, "methods_agree_on_the_sign": "yes"}, "the antipolar orthorhombic (Pbca) phase's energy over the polar phase's, in meV per formula unit": {"r²SCAN+rVV10": 4.0, "r²SCAN": 9.6, "PBEsol": 2.7, "LDA": 1.3, "HSE06": 11.8, "methods_agree_on_the_sign": "too close to tell"}, "the tetragonal (P4₂/nmc) phase's energy over the polar phase's, in meV per formula unit": {"r²SCAN+rVV10": -53.7, "r²SCAN": -53.5, "PBEsol": -50.0, "LDA": -40.3, "HSE06": -53.6, "methods_agree_on_the_sign": "yes"}, "the polar phase's gap, in eV": {"r²SCAN+rVV10": -1.45, "r²SCAN": -1.32, "PBEsol": -1.33, "LDA": -1.47, "HSE06": -1.53, "methods_agree_on_the_sign": "yes"}, "the polar phase's last filled and first empty levels, in eV": {"HSE06": [0.16, -1.37]}}, "phases": {"polar orthorhombic (Pca2₁)": {"search": "PET-MAD relaxed 51 starts, of which 46 kept this phase, and r²SCAN+rVV10 refined 6.", "r²SCAN+rVV10": {"a_b_c_A": [5.332, 5.117, 5.145], "volume_per_cation_site_A3": 35.09, "by_element": {"Ba": {"coordination": 7.1, "bond_A": 2.52, "bader_charge_e": 1.55}, "Zr": {"coordination": 6.4, "bond_A": 2.14, "bader_charge_e": 2.68}, "W": {"coordination": 5.5, "bond_A": 1.926, "bader_charge_e": 3.12}, "O": {"coordination": 3.0, "bond_A": 2.118, "bader_charge_e": -1.32}}, "mean_anion_shifts_from_fluorite_A": {"tetragonal_along_a": 0.364, "polar_along_c": 0.244, "antipolar_along_c": 0.243}, "rms_shift_from_the_pure_phase_A": 0.2}, "r²SCAN": {"a_b_c_A": [5.361, 5.131, 5.161]}, "PBEsol": {"a_b_c_A": [5.312, 5.106, 5.131]}, "LDA": {"a_b_c_A": [5.235, 5.07, 5.085]}, "gap_eV": {"r²SCAN+rVV10": 2.95, "r²SCAN": 3.08, "PBEsol": 2.54, "LDA": 2.43, "HSE06": 3.99}}, "monoclinic (P2₁/c)": {"search": "PET-MAD relaxed 51 starts, of which 51 kept this phase, and r²SCAN+rVV10 refined 2.", "r²SCAN+rVV10": {"a_b_c_A": [5.431, 5.208, 5.196], "angles_deg": [90.0, 90.0, 97.4], "volume_per_cation_site_A3": 36.44, "by_element": {"Ba": {"coordination": 6.6, "bond_A": 2.509, "bader_charge_e": 1.55}, "Zr": {"coordination": 6.3, "bond_A": 2.131, "bader_charge_e": 2.68}, "W": {"coordination": 5.5, "bond_A": 1.907, "bader_charge_e": 3.15}, "O": {"coordination": 3.0, "bond_A": 2.107, "bader_charge_e": -1.32}}}, "r²SCAN": {"a_b_c_A": [5.454, 5.225, 5.201], "angles_deg": [90.0, 90.0, 97.4]}, "PBEsol": {"a_b_c_A": [5.398, 5.197, 5.207], "angles_deg": [90.0, 90.0, 98.0]}, "LDA": {"a_b_c_A": [5.299, 5.13, 5.204], "angles_deg": [90.0, 90.0, 98.5]}, "gap_eV": {"r²SCAN+rVV10": 3.07, "r²SCAN": 3.12, "PBEsol": 2.63, "LDA": 2.34, "HSE06": 4.11}, "last_filled_and_first_empty_levels'_shifts_from_the_polar_phase_eV": {"HSE06": [0.02, 0.14]}}, "antipolar orthorhombic (Pbca)": {"search": "PET-MAD relaxed 51 starts, of which 51 kept this phase, and r²SCAN+rVV10 refined 2.", "r²SCAN+rVV10": {"a_b_c_A": [5.28, 5.086, 5.131], "volume_per_cation_site_A3": 34.45, "by_element": {"Ba": {"coordination": 7.1, "bond_A": 2.512, "bader_charge_e": 1.55}, "Zr": {"coordination": 6.6, "bond_A": 2.149, "bader_charge_e": 2.68}, "W": {"coordination": 6.5, "bond_A": 1.981, "bader_charge_e": 3.13}, "O": {"coordination": 3.2, "bond_A": 2.131, "bader_charge_e": -1.32}}}, "r²SCAN": {"a_b_c_A": [5.29, 5.101, 5.148]}, "PBEsol": {"a_b_c_A": [5.267, 5.076, 5.12]}, "LDA": {"a_b_c_A": [5.227, 5.038, 5.075]}, "gap_eV": {"r²SCAN+rVV10": 2.48, "r²SCAN": 2.5, "PBEsol": 2.15, "LDA": 2.1, "HSE06": 3.52}, "last_filled_and_first_empty_levels'_shifts_from_the_polar_phase_eV": {"HSE06": [0.27, -0.2]}}, "tetragonal (P4₂/nmc)": {"search": "PET-MAD relaxed 59 starts, of which 59 kept this phase, and r²SCAN+rVV10 refined 3.", "r²SCAN+rVV10": {"a_b_c_A": [5.246, 5.166, 5.141], "volume_per_cation_site_A3": 34.83, "by_element": {"Ba": {"coordination": 7.9, "bond_A": 2.559, "bader_charge_e": 1.55}, "Zr": {"coordination": 6.5, "bond_A": 2.147, "bader_charge_e": 2.69}, "W": {"coordination": 4.6, "bond_A": 1.857, "bader_charge_e": 3.09}, "O": {"coordination": 3.0, "bond_A": 2.12, "bader_charge_e": -1.32}}, "rms_shift_from_the_pure_phase_A": 0.27, "share_of_Hf_and_Zr_with_eight_bonds_of_those_that_vacancies_allow": 0.64}, "r²SCAN": {"a_b_c_A": [5.27, 5.177, 5.155]}, "PBEsol": {"a_b_c_A": [5.227, 5.154, 5.13]}, "LDA": {"a_b_c_A": [5.158, 5.118, 5.087]}, "gap_eV": {"r²SCAN+rVV10": 3.26, "r²SCAN": 3.3, "PBEsol": 2.94, "LDA": 2.79, "HSE06": 4.32}, "last_filled_and_first_empty_levels'_shifts_from_the_polar_phase_eV": {"HSE06": [-0.09, 0.23]}}, "non-polar orthorhombic (Pbcn)": {"search": "PET-MAD relaxed 27 starts, of which 0 kept this phase, and r²SCAN+rVV10 refined 2.", "not_found": "In r²SCAN+rVV10 it relaxed to a structure nearer to the tetragonal phase. It ended 0.30 Å rms from the pure tetragonal phase, with 0 atoms over 0.7 Å from its sites, and 14% of the way to the polar phase. That end lies at -24.0 meV per formula unit from the polar phase."}}, "r²SCAN+rVV10_structure_of_the_polar_phase": {"cell_A": [[10.664, 0.0, 0.0], [0.0, 10.234, 0.0], [0.0, 0.0, 10.29]], "fractional_positions": {"Ba": "0.0088 0.0001 0.0035; 0.5027 0.4971 0.4921", "Zr": "0.0153 0.0081 0.5024; 0.9852 0.2451 0.2552; 0.9874 0.2429 0.7499; 0.0100 0.5087 0.9989; 0.0086 0.5079 0.5050; 0.9834 0.7449 0.2590; 0.9817 0.7401 0.7446; 0.2387 0.0129 0.2479; 0.2369 0.0076 0.7492; 0.2624 0.2430 0.9921; 0.2670 0.2279 0.4991; 0.2326 0.5060 0.7544; 0.2748 0.7409 0.9989; 0.2620 0.7505 0.5018; 0.5157 0.0103 0.9996; 0.5141 0.0024 0.4953; 0.4975 0.2397 0.2468; 0.4845 0.2392 0.7543; 0.5151 0.5090 0.9981; 0.4945 0.7489 0.2454; 0.7385 0.0132 0.2492; 0.7401 0.0080 0.7540; 0.7654 0.2511 0.0023; 0.7687 0.2386 0.5036; 0.7398 0.5119 0.2466; 0.7335 0.5063 0.7503; 0.7666 0.7444 0.9985; 0.7620 0.7439 0.4960", "W": "0.2183 0.5064 0.2592; 0.4881 0.7430 0.7468", "O": "0.1462 0.1670 0.1396; 0.1180 0.1425 0.3790; 0.1345 0.1372 0.6242; 0.1346 0.1619 0.8639; 0.0655 0.4235 0.1922; 0.1842 0.4123 0.4131; 0.0707 0.4070 0.6752; 0.1813 0.4148 0.9302; 0.1558 0.6345 0.1352; 0.1048 0.6399 0.3807; 0.1413 0.6368 0.6248; 0.1080 0.6430 0.8787; 0.0881 0.8960 0.2093; 0.1861 0.9111 0.4384; 0.0719 0.9015 0.6744; 0.2035 0.8941 0.9085; 0.3874 0.1293 0.1243; 0.3688 0.0777 0.3786; 0.3868 0.1110 0.6236; 0.3683 0.1013 0.8771; 0.3107 0.3909 0.1720; 0.4080 0.3093 0.3994; 0.3219 0.3526 0.6625; 0.4259 0.3440 0.9250; 0.4097 0.6319 0.1113; 0.3338 0.6191 0.3458; 0.3875 0.6324 0.6457; 0.3659 0.6081 0.8733; 0.3345 0.8645 0.1545; 0.4358 0.8278 0.4280; 0.3322 0.8506 0.6721; 0.4450 0.8364 0.9032; 0.6369 0.1411 0.1209; 0.6138 0.1370 0.3726; 0.6378 0.1295 0.6243; 0.6080 0.1432 0.8768; 0.5670 0.4071 0.1731; 0.6978 0.3861 0.4023; 0.5804 0.3950 0.7014; 0.6839 0.4153 0.9325; 0.6459 0.6366 0.1158; 0.6311 0.6593 0.3599; 0.6330 0.6592 0.6392; 0.6034 0.6498 0.8681; 0.5764 0.9093 0.1722; 0.6795 0.9105 0.4265; 0.5623 0.8923 0.6822; 0.6803 0.9135 0.9286; 0.8709 0.1297 0.1437; 0.8681 0.1064 0.3821; 0.8918 0.1082 0.6283; 0.8488 0.1296 0.8653; 0.8333 0.3641 0.1621; 0.9419 0.3387 0.4307; 0.8243 0.3491 0.6688; 0.9390 0.3418 0.9263; 0.8966 0.6232 0.1224; 0.8652 0.6033 0.3766; 0.8816 0.6098 0.6234; 0.8598 0.5937 0.8777; 0.8278 0.8550 0.1668; 0.9276 0.8424 0.4272; 0.8160 0.8515 0.6628; 0.9068 0.8279 0.8947"}}, "notes_on_the_results": {"doubts": ["The cell that is listed as tetragonal is so only on average. It has distorted with the cell's own period, and only 64% of the Hf and Zr that could have eight bonds keep them. An undistorted tetragonal phase would lie higher."]}, "run_times": ["one phase's search with PET-MAD, and its r²SCAN+rVV10 relaxations in our DFT code, 20 runs (96 atoms): 133 to 1,002 s each on 8 vCPUs (AMD EPYC, AMD EPYC 9755, Intel Xeon, Intel Xeon 6975P-C).", "tighter r²SCAN+rVV10 relaxations of the phases in our DFT code, 12 runs (96 atoms): 54 to 98 s each on 8 vCPUs (AMD EPYC 9755, Intel Xeon 6975P-C).", "r²SCAN+rVV10 single points in our DFT code, with a search for lower electronic states and Bader charges (96 atoms): 1,777 s on 8 vCPUs (AMD EPYC 9755).", "the phases, bands and saddle relaxed again in r²SCAN, in our DFT code, with steps from PET-MAD (96 atoms): 1,688 s on 8 vCPUs (AMD EPYC 9755).", "tighter r²SCAN relaxations of the phases in our DFT code (96 atoms): 333 s on 8 vCPUs (AMD EPYC 9755).", "r²SCAN single points in our DFT code, with a search for lower electronic states (96 atoms): 477 s on 8 vCPUs (AMD EPYC 9755).", "the phases, bands and saddle relaxed again in PBEsol, in our DFT code, with steps from PET-MAD (96 atoms): 2,036 s on 8 vCPUs (AMD EPYC 9755).", "tighter PBEsol relaxations of the phases in our DFT code (96 atoms): 171 s on 8 vCPUs (AMD EPYC 9755).", "PBEsol single points in our DFT code, with a search for lower electronic states (96 atoms): 165 s on 8 vCPUs (AMD EPYC 9755).", "the phases, bands and saddle relaxed again in LDA, in our DFT code, with steps from PET-MAD (96 atoms): 2,376 s on 8 vCPUs (AMD EPYC 9755).", "tighter LDA relaxations of the phases in our DFT code (96 atoms): 145 s on 8 vCPUs (AMD EPYC 9755).", "LDA single points in our DFT code, with a search for lower electronic states (96 atoms): 145 s on 8 vCPUs (AMD EPYC 9755).", "HSE06 single points in our DFT code, with a search for lower electronic states (96 atoms): 59 s on one H100.", "r²SCAN+rVV10 single points in our DFT code, with a search for lower electronic states, 2 runs (96 atoms): 209 to 243 s each on 8 vCPUs (AMD EPYC 9755)."]}